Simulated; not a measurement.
{"formula": "Tl2Hg3S4", "space_group": "C2/c", "property": "an insulator's gap by GW with its levels iterated, and r²SCAN's screening held", "method": {"name": "evGW₀, starting from the crystal as relaxed in r²SCAN+rVV10", "program": "VASP 6.6.1; our DFT code", "as_run": ["evGW₀, by VASP on top of our DFT code's G₀W₀, on the structure that r²SCAN+rVV10 relaxed in our DFT code, without spin–orbit coupling or phonons. The levels in G are iterated, while the orbitals and the screening stay r²SCAN's."], "by_quantity": ["band gap, least direct gap: evGW₀"], "in_general": "The quasiparticle levels are put back into the Green's function until they reproduce themselves, while the orbitals and the screening stay r²SCAN's. That suits s and p semiconductors, and fails where r²SCAN's bands are poor. Spin–orbit coupling and phonons are left out. On nine simple solids it missed measured gaps, with phonons' effect removed, by 0.1 eV on average and 0.4 at worst. Our DFT code calculates the first step and VASP the further cycles. Our own scripts extrapolate the first step in plane waves and k-points, add the cycles' change, and interpolate onto denser bands."}, "notes": ["evGW₀, by VASP on top of our DFT code's G₀W₀, on the structure that r²SCAN+rVV10 relaxed in our DFT code, without spin–orbit coupling or phonons. The levels in G are iterated, while the orbitals and the screening stay r²SCAN's."], "values": {"band_gap_by_evGW₀_in_eV": 2.59, "least_direct_gap_by_evGW₀_in_eV": 2.65}, "structure": {"cell": {"a": 11.538, "b": 6.734, "c": 12.999, "beta": 114.91}, "sites": [["Tl", "8f", 0.1744, 0.0786, 0.0499], ["Hg", "4e", 0, 0.125, 0.25], ["Hg", "8f", 0.059, 0.3869, 0.6527], ["S", "8f", 0.0888, 0.3516, 0.4265], ["S", "8f", 0.1804, 0.1117, 0.7556]], "relaxed_in": "r²SCAN+rVV10", "starting_structure": "a measured one from the Crystallography Open Database"}, "notes_on_the_results": {"notes": ["Band gap by evGW₀: 2.59 eV, indirect, from the zone-boundary point k = (0.5, 0.5, 0) to Γ. The least direct gap is 2.65 eV, at the zone-boundary point k = (0.5, 0.5, 0). Other k-points, in another valley or along a flat band, lie so near an edge in energy that whether the gap is direct is too close to tell. Taken at face value, the valence band is about as high at a point near k = (0.84, 0.33, −0.3) as at the zone-boundary point k = (0.5, 0.5, 0). Here k is in the reciprocal axes of the conventional cell.", "Between the two edge states r²SCAN gives a gap of 1.81 eV, one step of GW from it gives 2.48 and evGW₀ gives 2.59.", "One step keeps only the share Z of the correction, 0.76 at the top and 0.79 at the bottom, and iterating the levels restores part of the rest.", "Convergence: the first step is our DFT code's, extrapolated in its k-mesh and basis, with a remainder that is fitted to higher cutoffs in small cells. What the cycles add to it is VASP's, on 4 k-points with the screening cut off at 100 eV. The numerical error is about ±0.08 eV, its largest part from the first step's extrapolations.", "Spin–orbit coupling changes r²SCAN's gap by under 0.02 eV, which isn't included."], "on_the_method": {"caveats": ["The numerical error is about ±0.08 eV, its largest part from the first step's extrapolations."], "uncertainty_of_the_calculation": {"band gap": "0.08 eV"}}}, "run_times": {"this_calculation": ["Our DFT code, G₀W₀@r²SCAN quasiparticle energies with their ground state (18 atoms, 4 k-points, 1,150 bands, 100 eV screening cutoff): 43 s on 4 vCPUs (Intel Xeon).", "Our DFT code, G₀W₀@r²SCAN quasiparticle energies with their ground state, 3 runs (18 atoms): from 19 s (4 k-points, 1,245 bands, 105 eV screening cutoff) to 65 s (4 k-points, 2,330 bands, 165 eV screening cutoff) on 16 vCPUs, summing to 1.9 min.", "Our DFT code, G₀W₀@r²SCAN quasiparticle energies with their ground state (18 atoms, 4 k-points, 4,486 bands, 260 eV screening cutoff): 1.9 min on 60 vCPUs (AMD EPYC).", "Our DFT code, r²SCAN+rVV10 single point with band energies (18 atoms, 24 k-points, bands at 3 k-points): 12 s on 4 vCPUs (Intel Xeon 6975P-C).", "Our DFT code, r²SCAN single point, 2 runs (18 atoms): 11 s (24 k-points) and 25 s (96 k-points) on 4 vCPUs (Intel Xeon 6975P-C).", "Our DFT code, r²SCAN single point with band energies, 5 runs (18 atoms, 24 k-points): from 7 s (bands at 2 k-points) to 27 s (bands at 17 k-points) on 4 vCPUs, summing to 96 s.", "Our DFT code, r²SCAN+SOC single point with band energies (18 atoms, 24 k-points, with a search for the band edges over many further k-points): 4 s on one H100 GPU."]}}